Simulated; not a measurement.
{"formula": "V5Al", "space_group": "Cmmm", "property": "relaxed structure and formation energy", "method": {"name": "r²SCAN", "program": "dft", "known_error": "On magnetic metals in our tests, it missed measured formation enthalpies by 0.08 eV per atom and volumes by 2% on average. Its competing phases and elements may have used one too. Put on one zero, their energies agreed within 0.13 meV per atom in nine of ten, but about one magnetic run in fifty ended in another state."}, "notes": ["A learned potential took the relaxation's first steps, and DFT finished it. No distortion of lower symmetry was looked for, except any that an order of spins or orbitals brings, so the crystal may be unstable against one.", "The hull is built from a list of measured and predicted phases of these elements, in the same method. Most of those were relaxed by a learned potential and then loosely by DFT, which in a few left the potential's cell as it was.", "In our tests the cohesive energies of 22 transition metals missed by 0.4 eV per atom on average, and a compound carries its elements' errors in proportion.", "The states at the Fermi level are averaged over about 0.1 eV.", "A label such as V1 counts that element's sites, in the structure's order.", "The formation energy is relative to bcc V and fcc Al.", "Our list of phases has no other structure of this formula, so none was compared.", "r²SCAN's large moments on V made several metals' volumes over 5% too large in our tests."], "caution": "Some of these results are doubtful; see the notes after them.", "structure": {"cell": {"a": 4.317, "b": 12.662, "c": 3.062}, "sites": [["V", "2a", 0, 0, 0], ["V", "4i", 0, 0.3234, 0], ["V", "4j", 0, 0.1627, 0.5], ["Al", "2c", 0.5, 0, 0.5]], "relaxed_in": "r²SCAN", "before_relaxation": {"source": "a calculated one from the Open Quantum Materials Database", "space_group": "Cmmm", "cell": {"a": 4.346, "b": 12.317, "c": 3.046}, "sites": [["V", "2a", 0, 0, 0], ["V", "4i", 0, 0.3192, 0], ["V", "4j", 0, 0.1623, 0.5], ["Al", "2c", 0.5, 0, 0.5]]}}, "values": {"formation_energy_eV_per_atom": -0.154, "energy_above_hull_meV_per_atom": 32, "cohesive_energy_eV_per_atom": 4.65, "band_gap_eV": 0.0, "states_at_fermi_level_per_eV_per_atom": 0.79, "unenhanced_sommerfeld_coefficient_mJ_per_K2_per_mol_of_atoms": 1.86, "density_g_per_cm3": 5.59, "volume_Å3_per_atom": 13.95, "magnetic_order": "antiferromagnetic", "kind_of_order_is_decided_in_this_method": true, "net_moment_μB_per_formula_unit": 0.0, "dimensions_of_bonding": 3, "is_polar": false, "nearest_neighbours_Å": {"V–V": 2.55, "V–Al": 2.65}, "neighbours": {"V1": "10 V (4 at 2.57, 2 at 3.06 and 4 at 3.11 Å) and 4 Al at 2.65 Å", "V2": "12 V at 2.55 to 3.11 Å and 2 Al at 2.71 Å", "V3": "12 V (8 at 2.55 to 2.65 and 4 at 3.06 to 3.09 Å) and 2 Al at 2.98 Å", "Al": "12 V (4 at 2.65, 4 at 2.71 and 4 at 2.98 Å) and 2 Al at 3.06 Å"}, "lowest_mixture_of_other_formulas": [{"formula": "V3Al", "space_group": "Fm-3m", "share_of_atoms": 0.667, "formation_energy_eV_per_atom": -0.278, "structure_is_from": "our own calculations"}, {"formula": "V", "share_of_atoms": 0.333}], "energy_above_that_mixture_meV_per_atom": 32}, "notes_on_the_results": {"notes": ["The relaxed crystal is itself among the listed phases, one from OQMD.", "Only some starts reach its moments, and DFT often gives such a metal moments that the real one lacks, so this one's may not be real."]}, "run_times": {"relaxation_and_ground_state": ["The learned potential PET-OMat, first guess at the structure, which DFT may not use (6 atoms): 7 s on 4 vCPUs (Intel Xeon).", "r²SCAN single point, 19 runs (6 atoms): from 6 s (120 k-points, spin-polarised) to 24 s (560 k-points, spin-polarised, light settings) on 4 vCPUs (AMD EPYC), summing to 4.0 min.", "r²SCAN single point, 11 runs (spin-polarised): from 10 s (12 atoms, 320 k-points, light settings) to 24 s (12 atoms, 378 k-points, light settings) on 16 vCPUs (AMD EPYC), summing to 3.0 min.", "r²SCAN relaxation, 2 runs (6 atoms, 432 k-points, 7 steps): 12 to 13 s each on 4 vCPUs (AMD EPYC).", "r²SCAN relaxation, 2 runs: 10 s (6 atoms, 1,080 k-points, 4 steps) and 20 s (12 atoms, 243 k-points, spin-polarised, 7 steps) on 16 vCPUs (AMD EPYC).", "r²SCAN single point (12 atoms, 320 k-points, spin-polarised, light settings): 34 s on 16 vCPUs (AMD EPYC).", "r²SCAN single point with band energies (12 atoms, 540 k-points, bands at 210 k-points, spin-polarised): 26 s on 16 vCPUs (AMD EPYC).", "Together these used 89 vCPU-minutes."]}}